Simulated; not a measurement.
{"material": "amorphous Ge₅Te₆₄Se₃₁", "nominal_atomic_percent": {"Ge": 5.0, "Se": 31.0, "Te": 64.0}, "how_its_cells_were_made": "A learned potential (a NEP) cooled 6 melts of about 100 atoms (starting temperature 1200 K) at 0.7 K/ps, under 0.3 GPa, and another, PET-MAD, annealed them. VASP, in r²SCAN+rVV10 without spin, then relaxed each glass's atoms and volume at 0 K. The melts were cooled under a load, which was chosen to bring six trial glasses near their measured densities. So fast a quench leaves more disorder than a real glass has, and the composition may really crystallise or unmix.", "cell": "Number 6 of 6. One cell's values scatter about the glass's.", "atoms_in_the_cell": {"Ge": 5, "Se": 31, "Te": 64}, "structure": {"method": "A learned potential's quench, last relaxed in r²SCAN+rVV10 by our DFT code.", "cubic_cell_side_angstrom": 15.152, "positions_angstrom": {"Ge": [[9.2, 1.54, 0.49], [5.93, 13.5, 11.73], [12.54, 14.87, 0.72], [12.41, 7.66, 5.49], [13.2, 12.32, 14.23]], "Se": [[10.85, 0.74, 2.04], [12.15, 14.43, 13.58], [14.87, 13.23, 10.31], [5.96, 0.73, 11.84], [11.1, 14.7, 7.04], [2.77, 14.94, 11.38], [3.13, 5.28, 3.19], [1.65, 10.62, 2.43], [10.98, 4.18, 10.97], [8.15, 12.69, 12.2], [14.5, 1.08, 1.03], [2.58, 14.21, 6.65], [14.39, 14.19, 4.49], [4.43, 12.18, 13.08], [0.42, 12.28, 13.99], [11.85, 10.7, 13.25], [6.69, 7.41, 9.11], [13.74, 5.88, 6.37], [10.07, 2.13, 13.54], [9.48, 9.17, 11.16], [13.01, 6.47, 8.67], [8.45, 3.6, 1.35], [5.29, 13.03, 9.5], [7.58, 14.99, 0.16], [10.64, 6.58, 4.38], [6.9, 7.55, 2.65], [13.06, 12.68, 1.47], [4.3, 1.7, 1.96], [3.45, 9.08, 12.8], [13.17, 9.66, 4.33], [2.97, 14.08, 1.19]], "Te": [[3.74, 7.35, 9.19], [13.59, 8.69, 12.41], [1.96, 10.3, 5.71], [7.78, 10.93, 0.37], [10.12, 2.83, 4.82], [4.22, 8.77, 5.5], [15.12, 13.65, 6.77], [2.14, 7.99, 14.69], [11.55, 1.68, 10.52], [2.83, 12.68, 3.32], [10.57, 5.32, 8.77], [12.86, 8.45, 1.52], [8.66, 1.04, 11.43], [4.61, 10.39, 9.44], [0.82, 11.34, 11.67], [3.33, 6.13, 5.56], [14.31, 1.63, 11.87], [2.15, 11.12, 8.45], [0.31, 6.41, 11.94], [9.33, 13.6, 8.49], [13.58, 3.2, 15.1], [11.67, 8.84, 7.67], [10.93, 2.16, 7.5], [0.86, 7.58, 9.56], [12.31, 4.39, 2.1], [5.0, 1.49, 14.6], [3.0, 3.21, 13.64], [13.62, 1.68, 4.54], [8.92, 6.88, 12.24], [0.75, 3.42, 10.5], [8.92, 13.18, 3.32], [1.7, 3.06, 6.69], [5.81, 4.02, 11.28], [5.4, 4.04, 2.6], [7.84, 1.72, 8.55], [7.29, 10.23, 12.0], [3.46, 8.89, 1.77], [4.42, 6.72, 11.85], [5.07, 12.57, 0.34], [9.73, 7.45, 14.79], [1.6, 0.74, 13.38], [12.61, 6.87, 14.31], [2.56, 1.02, 5.05], [6.99, 14.41, 5.85], [9.12, 8.75, 3.8], [10.93, 12.28, 10.49], [8.06, 4.49, 5.55], [6.13, 11.83, 6.26], [7.15, 11.05, 3.15], [6.83, 8.23, 0.18], [5.4, 0.74, 7.73], [13.21, 11.65, 9.13], [14.05, 2.31, 7.11], [10.97, 10.65, 5.46], [7.18, 4.64, 8.95], [14.53, 5.01, 3.57], [5.81, 2.9, 5.23], [6.94, 15.01, 2.68], [7.53, 4.16, 13.87], [8.39, 10.7, 7.51], [5.23, 5.46, 14.75], [7.61, 8.02, 6.77], [2.33, 1.44, 9.3], [0.1, 7.45, 2.3]]}}, "density": {"method": "The volume that VASP's r²SCAN+rVV10 gave after the learned potential's quench.", "known_error": "It was about 4% under the measured density in 32 chalcogenide glasses and films.", "g_per_cm3": 5.24}, "thermal_conductivity": {"method": "Calculated by the harmonic theory of Allen and Feldman, in r²SCAN+rVV10 without spin, by our plane-wave PAW DFT code. That relaxed the cell's atoms again at its volume, to 0.003 eV/Å, and found its force constants by perturbation theory, at 300 eV and Γ. They were interpolated to 4×4×4 wavevectors. The long-ranged forces of the Born charges are left out in this cell, where the filled and empty levels at that k-point, which may be a defect's, lie within 0.5 eV, and the levels there are smeared by 0.05 eV. A mode's diffusivity sums its couplings to the others by the heat flux, and we gave that sum's delta function a Gaussian's standard deviation of 0.28 meV, which is four spacings of the lower half of the modes. The modes have Bose–Einstein statistics, and the structure is frozen at every temperature. Anharmonicity, the long free paths of sound waves, any electrons' heat and a film's interfaces are left out.", "known_error": "It usually reads low, and it failed its check on changes. For about 35 chalcogenide glasses and films at room temperature, it gave a median of about 0.75 of the measured value, and 0.6 to 1.15 for eight in ten. Most bulk selenides read about 0.7, as did Ge₂Sb₂Te₅, the best-measured film, while one laboratory's films and two Te-rich glasses mostly read high. It followed the changes among bulk Ge–Ga–Se glasses, but among like tellurides it did worse than assuming none. Other temperatures are unchecked, and many such glasses soften or crystallise below 600 K.", "at_300_k_w_per_m_k": 0.135, "along_x_y_and_z_at_300_k_w_per_m_k": [0.122, 0.143, 0.14], "by_temperature_w_per_m_k": {"100 K": 0.128, "150 K": 0.132, "200 K": 0.134, "250 K": 0.135, "300 K": 0.135, "400 K": 0.135, "500 K": 0.136, "600 K": 0.136}}, "run_times": ["r²SCAN+rVV10 relaxation, perturbation theory and Allen–Feldman sums in our DFT code (100 atoms): 3,220 s on 16 vCPUs (AMD EPYC)."]}